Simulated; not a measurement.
{"formula": "Ag2AlBO4", "space_group": "I-4", "property": "Pockels effect", "method": {"name": "r²SCAN perturbation theory for χ⁽²⁾, the Raman tensors, the Born charges and the vibrations at Γ, in a clamped cell at 0 K and at low optical frequency", "program": "The DFT code, with our own scripts for combining those by Veithen, Gonze and Ghosez's formula", "known_error": "In our tests on three crystals whose gaps in r²SCAN are under 1.5 eV, CdSe's r was 0.9 times the measured one, GaAs's 1.4 times, and CuCl's had the wrong sign."}, "notes": ["r is in Voigt's notation, with x, y and z along a, b and c. Symmetry gives the entries that aren't listed, and all change sign in the inverted crystal.", "Each largest value is over all polarisations of the light and directions of the field. The field's sense, which isn't given, is the one that makes r positive, and its parts' signs follow that.", "A field E changes the refractive index n by −n³rE/2.", "A direction in square brackets is a lattice vector's.", "The remaining notes are on the crystal's structure and ground state.", "r²SCAN puts Cu's and Ag's filled d levels too high, so such a compound's gap is typically 0.8 to 1.5 eV too narrow, and can close."], "structure": {"cell": {"a": 4.837, "c": 7.427}, "sites": [["Ag", "2a", 0, 0, 0], ["Ag", "2c", 0, 0.5, 0.25], ["Al", "2b", 0, 0, 0.5], ["B", "2d", 0, 0.5, 0.75], ["O", "8g", 0.1141, 0.2762, 0.6354]], "relaxed_in": "r²SCAN", "starting_structure": "a calculated one from the Alexandria database"}, "values": {"largest_r_pm_per_V": 3.17, "largest_n3r_pm_per_V": 27.2, "largest_n3r_over_the_permittivity_along_the_field_pm_per_V": 2.52, "of_the_largest_r": {"light_polarised": "along [110]", "field": "along c", "electrons_part_pm_per_V": 1.12, "ions_part_pm_per_V": 2.06, "clamped_permittivity_along_the_field": 10.9, "vibrations_that_give_most": [{"frequency_cm-1": 111, "part_pm_per_V": 1.6, "kinetic_energy": "43% on O, 32% on Ag and 18% on Al"}, {"frequency_cm-1": 872, "part_pm_per_V": 0.25, "kinetic_energy": "58% on B and 40% on O"}, {"frequency_cm-1": 429, "part_pm_per_V": 0.22, "kinetic_energy": "60% on O and 40% on Al"}]}, "of_the_largest_n3r_over_the_permittivity": {"light_polarised": "at θ = 71° from z and φ = 44° from x", "field": "at θ = 31° from z and φ = 56° from x", "refractive_index": 2.045, "r_pm_per_V": 3.11, "electrons_part_pm_per_V": 1.22, "ions_part_pm_per_V": 1.89, "clamped_permittivity_along_the_field": 10.6, "vibrations_that_give_most": [{"frequency_cm-1": 111, "part_pm_per_V": 1.22, "kinetic_energy": "43% on O, 32% on Ag and 18% on Al"}, {"frequency_cm-1": 161, "part_pm_per_V": 0.27, "kinetic_energy": "47% on O, 31% on Ag and 16% on Al"}]}, "r_pm_per_V": {"r63": 3.17, "r41": 2.12, "r51": -0.37, "r13": 0.08}, "electrons_parts_pm_per_V": {"r63": 1.12, "r41": 1.14, "r51": -0.24, "r13": -0.23}, "ions_parts_pm_per_V": {"r63": 2.06, "r41": 0.99, "r51": -0.14, "r13": 0.31}, "refractive_indices_for_light_polarised": {"across c": 2.048, "along c": 2.027}}, "ground_state": {"method": "r²SCAN", "program": "dft", "energy_above_hull_meV_per_atom": 71, "magnetic_order": "none"}, "notes_on_the_results": {"notes": ["The electrons' response keeps r²SCAN's own gap, which is about 1.3 eV on its k-mesh, though a mesh can miss the band edges. The cell is clamped, as above its acoustic resonances, so the part that a piezoelectric strain adds is left out.", "The product n³r is largest for about the same light and field as r."]}, "run_times": {"this_property": ["r²SCAN DFPT Raman tensors and χ⁽²⁾ with their ground state (8 atoms, 5×5×5 k-mesh, 6×6×6 k-mesh for the density and further k-points of its own for the field's response): 75 s on 16 vCPUs (AMD EPYC).", "r²SCAN DFPT Γ-point phonons, permittivity and Born charges with their ground state (8 atoms, 6×6×6 k-mesh, further k-points of its own for the field's response): 28 s on 16 vCPUs (AMD EPYC).", "Together these used 27 vCPU-minutes."]}}